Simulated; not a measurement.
{"material": "amorphous Al₄₃Ti₃₆Hf₂₁ oxide", "nominal_atomic_percent": {"Al": 15.44, "Hf": 7.54, "O": 64.09, "Ti": 12.93}, "how_its_cells_were_made": "The learned potential PET-MAD-S 1.6 cooled 6 melts of about 101 atoms (starting temperature 3200 to 4400 K) at 71 to 210 K/ps, with its pressure corrected to DFT's, to 45% of their starting temperature, and then to 300 K in a few ps. VASP, in r²SCAN+rVV10 without spin, then relaxed each glass's atoms and volume at 0 K. Springs kept the hot anions from pairing. So fast a quench leaves more disorder than a real glass has, and the composition may really crystallise or unmix.", "cell": "Number 6 of 6. One cell's values scatter about the glass's.", "atoms_in_the_cell": {"Al": 16, "Hf": 8, "O": 66, "Ti": 13}, "structure": {"method": "A learned potential's quench, last relaxed in r²SCAN+rVV10 by our DFT code.", "cubic_cell_side_angstrom": 10.426, "positions_angstrom": {"Al": [[1.65, 7.73, 9.91], [7.94, 1.45, 4.98], [1.25, 8.38, 6.62], [0.5, 5.83, 1.23], [1.87, 6.6, 4.12], [4.52, 8.76, 3.21], [7.93, 4.56, 3.1], [6.29, 8.37, 0.48], [3.3, 5.77, 6.98], [8.09, 10.35, 9.92], [5.81, 0.23, 8.5], [8.62, 9.33, 7.06], [9.82, 8.87, 0.57], [6.16, 4.23, 5.67], [0.5, 0.5, 8.51], [4.15, 4.56, 3.17]], "Hf": [[9.75, 6.35, 8.51], [3.4, 10.12, 10.42], [7.34, 5.05, 0.32], [9.22, 6.25, 5.3], [6.0, 6.16, 8.14], [4.38, 8.74, 6.02], [1.47, 9.11, 2.71], [0.52, 3.48, 7.58]], "O": [[8.4, 7.81, 4.16], [6.93, 2.55, 5.97], [1.02, 7.55, 8.24], [4.17, 1.15, 9.1], [3.49, 9.65, 2.02], [5.76, 6.73, 10.38], [8.09, 10.16, 5.64], [2.38, 9.8, 6.19], [7.59, 6.11, 2.11], [9.67, 4.78, 3.76], [5.15, 5.98, 3.16], [5.48, 9.7, 10.03], [3.44, 8.03, 10.08], [0.43, 2.18, 9.33], [8.35, 3.48, 9.63], [4.85, 3.66, 4.59], [7.99, 8.79, 0.33], [8.13, 2.85, 3.74], [9.36, 4.96, 0.93], [4.94, 5.34, 6.49], [6.95, 3.69, 1.81], [1.12, 2.92, 4.79], [10.26, 7.22, 0.02], [7.66, 0.43, 3.37], [2.88, 1.39, 1.06], [0.92, 6.9, 2.63], [1.12, 4.03, 1.37], [9.84, 9.36, 2.26], [5.89, 8.36, 2.17], [0.32, 4.7, 9.16], [9.24, 2.37, 7.26], [7.87, 6.26, 9.15], [3.94, 2.74, 7.15], [9.82, 10.2, 9.77], [10.36, 9.74, 7.21], [9.77, 2.31, 1.8], [5.8, 4.35, 9.46], [5.33, 1.46, 2.29], [3.87, 5.86, 8.64], [0.66, 7.03, 5.38], [2.17, 4.45, 6.71], [1.76, 0.6, 3.36], [2.92, 7.38, 6.47], [6.35, 1.94, 8.52], [9.78, 1.31, 4.61], [3.14, 3.46, 9.73], [4.82, 10.41, 7.05], [0.36, 9.43, 4.59], [2.16, 10.3, 8.77], [7.26, 5.35, 4.62], [5.55, 8.02, 4.62], [3.19, 2.96, 3.02], [2.77, 5.14, 4.22], [7.52, 10.04, 8.29], [4.47, 10.2, 4.25], [5.61, 7.92, 7.39], [2.03, 6.17, 0.28], [3.08, 1.52, 5.24], [8.82, 7.53, 6.94], [1.32, 1.57, 7.07], [7.17, 4.71, 7.17], [1.35, 9.11, 0.64], [3.95, 4.73, 1.37], [9.82, 5.07, 6.84], [7.5, 1.16, 0.52], [2.92, 8.02, 3.82]], "Ti": [[9.97, 3.26, 0.18], [10.11, 2.89, 3.53], [4.64, 3.0, 8.83], [2.99, 3.38, 5.26], [6.54, 6.96, 3.43], [2.73, 3.22, 1.1], [7.09, 1.77, 2.12], [7.67, 3.02, 7.8], [3.18, 0.92, 7.31], [1.17, 0.77, 5.14], [3.85, 6.12, 10.42], [8.96, 9.55, 3.93], [3.72, 1.05, 3.11]]}}, "density": {"method": "The volume that VASP's r²SCAN+rVV10 gave after the learned potential's quench.", "known_error": "It was 4% from the measured density (root mean square) in 45 oxide glasses and dense films.", "g_per_cm3": 5.18}, "thermal_conductivity": {"method": "Calculated by the harmonic theory of Allen and Feldman, in r²SCAN+rVV10 without spin, by our plane-wave PAW DFT code. That relaxed the cell's atoms again at its volume, to 0.003 eV/Å, and found its force constants by perturbation theory, at 500 eV and Γ. They were interpolated to 4×4×4 wavevectors, with the long-ranged forces of the Born charges. A mode's diffusivity sums its couplings to the others by the heat flux, and we gave that sum's delta function a Gaussian's standard deviation of 1.3 meV, which is four spacings of the lower half of the modes. The modes have Bose–Einstein statistics, and the structure is frozen at every temperature. Anharmonicity, the long free paths of sound waves, any electrons' heat and a film's interfaces are left out.", "known_error": "It usually reads low, and it failed its check on films. For about 55 bulk oxide glasses at room temperature, it gave a median 0.8 of the measured value, and 0.65 to 1.1 for eight in ten. About a quarter of those were measured as diffusivities, which we multiplied by our own heat capacities. For 19 oxide and nitride films the median was 0.8 too, but that range was 0.5 to 1.6, and it predicted the changes between one laboratory's films no better than assuming none. In–Zn and In–Ga–Zn oxides read 0.45 to 0.75, and no oxide of Hf or Zr could be checked. Other temperatures are nearly unchecked, and the cold values can be much lower still, as Si₃N₄'s was at 100 K.", "at_300_k_w_per_m_k": 1.1, "along_x_y_and_z_at_300_k_w_per_m_k": [1.12, 1.13, 1.07], "by_temperature_w_per_m_k": {"100 K": 0.432, "150 K": 0.671, "200 K": 0.86, "250 K": 1.0, "300 K": 1.1, "400 K": 1.24, "500 K": 1.31, "600 K": 1.36}}, "dielectric_response": {"method": "Perturbation theory in r²SCAN+rVV10 by our DFT code, on a shifted 2×2×2 mesh, with the ions' part from the harmonic modes at Γ. One soft mode can dominate that part in a cell.", "known_error": "These weren't themselves checked against measurements. In 356 oxide cells both constants were a median 2% above those of a method in VASP, whose static constant erred by about 25% against measured oxides. That one was 1.6 to 1.8 times too high for five of nine films with much La or Zr, and only 0.4 to 0.6 of the four highest measured constants, those of Nb₂O₅, SrTa₂O₆, LaLuO₃ and a bismuth borate.", "electronic_dielectric_constant": 4.29, "static_dielectric_constant": 16.7, "mean_born_charges_e": {"Al": 3.05, "Hf": 5.03, "O": -2.3, "Ti": 4.83}}, "notes_on_the_results": {"remarks": ["1 of the 6 melts showed Bragg peaks at first, and ended amorphous only when cooled again, faster."]}, "run_times": ["r²SCAN+rVV10 relaxation, perturbation theory with a field and Allen–Feldman sums in our DFT code (103 atoms): 596 s on 16 vCPUs (AMD EPYC)."]}